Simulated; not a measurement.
{"formula": "Ba3GaN3", "space_group": "P6_3/m", "property": "elastic stiffness", "method": {"name": "r²SCAN, from the stresses under strains of about 1% with the atoms relaxed, at 0 K", "program": "dft", "known_error": "In our tests of r²SCAN on semiconductors and insulators without moments, the bulk modulus was typically 6% from the measured one (167 crystals), and the shear modulus 4%, mostly too high (57)."}, "notes": ["The constants are the independent ones, in Voigt's notation, with x along a and y in the plane of a and b.", "The first three moduli are a polycrystal's, as Hill's means of Reuss's and Voigt's bounds, and they give the sound speeds and the Debye temperature. The hydrostatic bulk modulus is a single crystal's, in the limit of zero pressure. The minimum conductivity is Cahill's estimate of what vibrations alone would carry in the same solid fully disordered, at high temperature, and isn't the crystal's.", "An elastically stable crystal can still have unstable vibrations."], "values": {"bulk_modulus_GPa": 44.7, "shear_modulus_GPa": 22.2, "young_modulus_GPa": 57.2, "poisson_ratio": 0.29, "elastically_stable": true, "elastic_constants_GPa": {"C11": 66.8, "C12": 20.4, "C13": 37.6, "C33": 91.8, "C44": 22.9}, "density_g_per_cm3": 5.43, "hydrostatic_bulk_modulus_GPa": 43.0, "bulk_modulus_bounds_GPa": [43.0, 46.3], "shear_modulus_bounds_GPa": [22.0, 22.5], "universal_anisotropy_index": 0.18, "bulk_over_shear_modulus": 2.01, "young_moduli_along_x_y_z_GPa": [50.9, 50.9, 59.4], "linear_compressibilities_along_x_y_z_per_TPa": [10.5, 10.5, 2.32], "longitudinal_sound_speed_km_per_s": 3.7, "transverse_sound_speed_km_per_s": 2.02, "mean_sound_speed_km_per_s": 2.26, "debye_temperature_K": 237, "minimum_lattice_thermal_conductivity_W_per_m_K": 0.53}, "structure": {"cell": {"a": 8.013, "c": 5.764}, "sites": [["Ba", "6h", 0.3615, 0.0691, 0.25], ["Ga", "2c", "1/3", "2/3", 0.25], ["N", "6h", 0.1085, 0.6914, 0.25]], "relaxed_in": "r²SCAN", "starting_structure": "a calculated one from the Materials Project"}, "ground_state": {"method": "r²SCAN", "program": "dft", "energy_above_hull_meV_per_atom": 0, "magnetic_order": "none"}, "notes_on_the_results": {"notes": ["The remaining notes are on the crystal's structure and ground state.", "At its size, the gap in r²SCAN is typically 20 to 40% too narrow, by our tests, and can be under half the real one."]}, "run_times": {"this_property": ["r²SCAN relaxation in a fixed cell for the elastic constants, 4 runs (14 atoms, 175 k-points): from 9 s (4 steps) to 46 s (5 steps) on 16 vCPUs (AMD EPYC), summing to 97 s.", "r²SCAN relaxation in a fixed cell for the elastic constants (14 atoms, 175 k-points, 3 steps): 17 s on 4 vCPUs (AMD EPYC 9R45).", "Together these used 27 vCPU-minutes."]}}